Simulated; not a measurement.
{"series": "Permittivity and gap: anatase TiO₂ with n times 1 Ta for Ti and 1 N for O, in the lowest arrangement found, stress-free", "what_changes": "the share", "about": "These values are gathered from the members' own records, and the series may have further members that aren't given here. A pair of members is compared in the methods that have both. The methods disagree on it if two put it in opposite orders, each by more than any stated margin, and it's otherwise too close to tell if one is within that margin. Signs are counted likewise. A percentage is null where the mean size is within the margin. Agreement between methods doesn't show that they're right.", "quantities": [{"quantity": "1000 over the mean static permittivity", "methods_and_checks": [{"for": ["n = 0"], "about": "DFT in VASP at 0 K, in small ordered cells, from structures that the learned potential PET-MAD proposed. Each functional has its own relaxations. A ferroelectric cell's permittivity is that of one frozen domain. So a dopant or strain that makes it more polar can lower it here, and yet raise it at room temperature, by bringing the Curie point nearer. No such permittivity has a check against measurements. Of the checks against measurements that bear on such cells, r²SCAN+rVV10 passed 1 and missed 2, as the members' records say."}, {"for": ["n = 1 in 16 formula units, Ti₁₅TaO₃₁N", "n = 1 in 8 formula units, Ti₇TaO₁₅N", "n = 2 in 8 formula units, Ti₆Ta₂O₁₄N₂"], "about": "DFT in VASP at 0 K, in small ordered cells, from structures that the learned potential PET-MAD proposed. Each functional has its own relaxations. A ferroelectric cell's permittivity is that of one frozen domain. So a dopant or strain that makes it more polar can lower it here, and yet raise it at room temperature, by bringing the Curie point nearer. No such permittivity has a check against measurements. Of the checks against measurements that bear on such cells, r²SCAN+rVV10 passed 1 and missed 3, as the members' records say. It missed the check of changes with doping and alloying. A doped cell is one arrangement in one shape of cell, either of which can decide the sign of a change."}], "members": [{"member": "n = 0", "r²SCAN+rVV10": 21.0, "PBEsol": 19.3, "LDA": 22.4}, {"member": "n = 1 in 16 formula units, Ti₁₅TaO₃₁N", "note": "By formal charges, its ions' shifts give a polarisation in µC/cm² of 2.1 in r²SCAN+rVV10, 2.1 in PBEsol and 2 in the LDA.", "r²SCAN+rVV10": 20.9, "PBEsol": 19.0, "LDA": 22.4}, {"member": "n = 1 in 8 formula units, Ti₇TaO₁₅N", "note": "By formal charges, its ions' shifts give a polarisation in µC/cm² of 4 in r²SCAN+rVV10, 4.1 in PBEsol and 3.8 in the LDA.", "r²SCAN+rVV10": 20.2, "PBEsol": 18.1, "LDA": 22.0}, {"member": "n = 2 in 8 formula units, Ti₆Ta₂O₁₄N₂", "note": "As the cell repeats, its added Ta atoms form endless sheets of sites under 4 Å apart.", "r²SCAN+rVV10": 20.6, "PBEsol": 18.4, "LDA": 21.5}], "agreement": {"margin": 0.4, "all methods": {"on_each_member's_sign": {"agree": 4, "disagree": 0}, "on_each_pair's_order": {"agree": 0, "disagree": 0, "too_close_to_tell": 6}}, "PBEsol against r²SCAN+rVV10": {"on_each_member's_sign": {"agree": 4, "disagree": 0}, "on_each_pair's_order": {"agree": 2, "disagree": 0, "too_close_to_tell": 4}, "mean_difference": -1.97, "mean_absolute_difference_as_percent_of_the_mean_size": 9.6, "mean_absolute_difference_in_changes_between_members_as_percent_of_their_mean_size": 63.0}, "LDA against r²SCAN+rVV10": {"on_each_member's_sign": {"agree": 4, "disagree": 0}, "on_each_pair's_order": {"agree": 0, "disagree": 0, "too_close_to_tell": 6}, "mean_difference": 1.4, "mean_absolute_difference_as_percent_of_the_mean_size": 6.8, "mean_absolute_difference_in_changes_between_members_as_percent_of_their_mean_size": 103.7}}}, {"quantity": "the permittivity between fields of ±1 MV/cm along the most polarisable axis", "methods_and_checks": [{"for": ["n = 0"], "about": "DFT in VASP at 0 K, in small ordered cells, from structures that the learned potential PET-MAD proposed. Each functional has its own relaxations. Of the checks against measurements that bear on such cells, r²SCAN+rVV10 passed none and missed 1, as the members' records say."}, {"for": ["n = 1 in 16 formula units, Ti₁₅TaO₃₁N", "n = 1 in 8 formula units, Ti₇TaO₁₅N", "n = 2 in 8 formula units, Ti₆Ta₂O₁₄N₂"], "about": "DFT in VASP at 0 K, in small ordered cells, from structures that the learned potential PET-MAD proposed. Each functional has its own relaxations. Of the checks against measurements that bear on such cells, r²SCAN+rVV10 passed none and missed 1, as the members' records say. A doped cell is one arrangement in one shape of cell, either of which can decide the sign of a change."}], "members": [{"member": "n = 0", "r²SCAN+rVV10": 57.3, "PBEsol": 62.6, "LDA": 53.1}, {"member": "n = 1 in 16 formula units, Ti₁₅TaO₃₁N", "r²SCAN+rVV10": 60.4, "PBEsol": 66.8, "LDA": 55.5}, {"member": "n = 1 in 8 formula units, Ti₇TaO₁₅N", "r²SCAN+rVV10": 64.9, "PBEsol": 72.7, "LDA": 59.1}, {"member": "n = 2 in 8 formula units, Ti₆Ta₂O₁₄N₂", "note": "As the cell repeats, its added Ta atoms form endless sheets of sites under 4 Å apart.", "r²SCAN+rVV10": 58.9, "PBEsol": 66.2, "LDA": 56.0}], "agreement": {"margin": 1.8, "all methods": {"on_each_member's_sign": {"agree": 4, "disagree": 0}, "on_each_pair's_order": {"agree": 4, "disagree": 0, "too_close_to_tell": 2}}, "PBEsol against r²SCAN+rVV10": {"on_each_member's_sign": {"agree": 4, "disagree": 0}, "on_each_pair's_order": {"agree": 4, "disagree": 0, "too_close_to_tell": 2}, "mean_difference": 6.7, "mean_absolute_difference_as_percent_of_the_mean_size": 11.1, "mean_absolute_difference_in_changes_between_members_as_percent_of_their_mean_size": 34.6}, "LDA against r²SCAN+rVV10": {"on_each_member's_sign": {"agree": 4, "disagree": 0}, "on_each_pair's_order": {"agree": 4, "disagree": 0, "too_close_to_tell": 2}, "mean_difference": -4.45, "mean_absolute_difference_as_percent_of_the_mean_size": 7.4, "mean_absolute_difference_in_changes_between_members_as_percent_of_their_mean_size": 38.7}}}, {"quantity": "the gap, in eV", "methods_and_checks": [{"for": ["n = 0"], "about": "DFT in VASP at 0 K, in small ordered cells, from structures that the learned potential PET-MAD proposed. Each functional has its own relaxations, but for the hybrids and any G₀W₀, which are on the r²SCAN+rVV10 structures. Of the checks against measurements that bear on such cells, HSE06 passed 1 and missed none, as the members' records say."}, {"for": ["n = 1 in 16 formula units, Ti₁₅TaO₃₁N", "n = 1 in 8 formula units, Ti₇TaO₁₅N", "n = 2 in 8 formula units, Ti₆Ta₂O₁₄N₂"], "about": "DFT in VASP at 0 K, in small ordered cells, from structures that the learned potential PET-MAD proposed. Each functional has its own relaxations, but for the hybrids and any G₀W₀, which are on the r²SCAN+rVV10 structures. Of the checks against measurements that bear on such cells, HSE06 passed 1 and missed none, as the members' records say. A doped cell is one arrangement in one shape of cell, either of which can decide the sign of a change."}], "members": [{"member": "n = 0", "r²SCAN+rVV10": 2.55, "PBEsol": 2.14, "LDA": 2.11, "HSE06": 3.69, "dielectric-dependent hybrid": 3.5, "G₀W₀": 3.91}, {"member": "n = 1 in 16 formula units, Ti₁₅TaO₃₁N", "r²SCAN+rVV10": 2.12, "PBEsol": 1.77, "LDA": 1.73, "HSE06": 3.1, "dielectric-dependent hybrid": 2.99}, {"member": "n = 1 in 8 formula units, Ti₇TaO₁₅N", "r²SCAN+rVV10": 1.83, "PBEsol": 1.5, "LDA": 1.46, "HSE06": 2.76, "dielectric-dependent hybrid": 2.67}, {"member": "n = 2 in 8 formula units, Ti₆Ta₂O₁₄N₂", "note": "As the cell repeats, its added Ta atoms form endless sheets of sites under 4 Å apart.", "r²SCAN+rVV10": 1.5, "PBEsol": 1.19, "LDA": 1.15, "HSE06": 2.37, "dielectric-dependent hybrid": 2.28}], "agreement": {"margin": 0.02, "all methods": {"on_each_member's_sign": {"agree": 4, "disagree": 0}, "on_each_pair's_order": {"agree": 6, "disagree": 0}}, "PBEsol against r²SCAN+rVV10": {"on_each_member's_sign": {"agree": 4, "disagree": 0}, "on_each_pair's_order": {"agree": 6, "disagree": 0}, "mean_difference": -0.35, "mean_absolute_difference_as_percent_of_the_mean_size": 17.5, "mean_absolute_difference_in_changes_between_members_as_percent_of_their_mean_size": 9.3}, "LDA against r²SCAN+rVV10": {"on_each_member's_sign": {"agree": 4, "disagree": 0}, "on_each_pair's_order": {"agree": 6, "disagree": 0}, "mean_difference": -0.388, "mean_absolute_difference_as_percent_of_the_mean_size": 19.4, "mean_absolute_difference_in_changes_between_members_as_percent_of_their_mean_size": 8.4}, "HSE06 against r²SCAN+rVV10": {"on_each_member's_sign": {"agree": 4, "disagree": 0}, "on_each_pair's_order": {"agree": 6, "disagree": 0}, "mean_difference": 0.98, "mean_absolute_difference_as_percent_of_the_mean_size": 49.0, "mean_absolute_difference_in_changes_between_members_as_percent_of_their_mean_size": 25.0}, "dielectric-dependent hybrid against r²SCAN+rVV10": {"on_each_member's_sign": {"agree": 4, "disagree": 0}, "on_each_pair's_order": {"agree": 6, "disagree": 0}, "mean_difference": 0.86, "mean_absolute_difference_as_percent_of_the_mean_size": 43.0, "mean_absolute_difference_in_changes_between_members_as_percent_of_their_mean_size": 15.7}}}]}